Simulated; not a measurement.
{"formula": "Ba2Ge2Si", "space_group": "C2/m", "property": "band gap", "method": {"name": "HSE06, without phonons or spin–orbit coupling", "program": "dft", "known_error": "In our tests HSE06 closed several narrow gaps, of up to 0.3 eV, and an optical one of 0.75 eV. A zero can also be false where the real crystal has a lower symmetry."}, "values": {"band_gap_eV": 0.0}, "structure": {"cell": {"a": 12.228, "b": 4.567, "c": 11.311, "beta": 108.28}, "sites": [["Ba", "4i", 0.0916, 0, 0.4072], ["Ba", "4i", 0.2969, 0, 0.8587], ["Ge", "4i", 0.0324, 0, 0.9039], ["Ge", "4i", 0.3681, 0, 0.3547], ["Si", "4i", 0.4286, 0, 0.1769]], "relaxed_in": "r²SCAN", "starting_structure": "a calculated one from the Alexandria database"}, "ground_state": {"method": "r²SCAN", "program": "dft", "energy_above_hull_meV_per_atom": 66, "band_gap_eV": 0.0, "magnetic_order": "none"}, "run_times": {"this_property": ["HSE06 single point with band energies (10 atoms, 54 k-points, bands at 13 k-points): 24 s on 16 vCPUs (AMD EPYC)."]}}